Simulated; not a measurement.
{"formula": "SrMg5Bi4", "space_group": "P-3m1", "property": "Seebeck coefficient against doping and temperature", "of": {"carriers": "electrons"}, "method": {"name": "Boltzmann equation at a constant relaxation time, on r²SCAN's bands with spin–orbit coupling and without rVV10", "program": "The DFT code and BoltzTraP2 26.3.1", "known_error": "In our tests on six undoped semimetals at 300 K, it had the wrong sign in four, and missed the measured coefficients by 9 to 177 μV/K. In later tests with the DFT code on ScAs and WSi₂, whose bands overlap by over 1 eV, it had the right signs, and missed their small coefficients by up to 7 μV/K. In our tests on 18 doped crystals with gaps under 1 eV in r²SCAN, it missed 76 measured coefficients by 24 μV/K in the median, and nine in ten by under 100. Our checks add no k-points between the lines that a note describes, so a value can occasionally be off by several times what they show, above all where many bands cross near an edge, as in a supercell."}, "notes": ["Each mass is that of one parabolic band with as many electrons and the same conductivity or Seebeck coefficient. Those are of the electrons alone, and count the undoped crystal's own among them.", "The values without an axis are for grains of all orientations side by side.", "While one sign of carrier conducts, the coefficient depends on how the relaxation time changes with energy, and not on its length. The second set of values has scattering in proportion to the density of states, which in doped crystals missed measurements by more, nearly always falling short, and sometimes had the wrong sign.", "The highest power factor is sought among the dopings of 10¹⁷ to 10²¹ per cm³ that give the coefficient the carriers' own sign, and leave the Fermi level within 0.5 eV of the gap.", "Doping only moves the Fermi level in the static crystal's bands, which is crude at 10²¹ per cm³. Phonon drag and polarons are left out, and whether the crystal can be so doped or so heated isn't calculated.", "The remaining notes are on the crystal's structure and ground state.", "Without spin–orbit coupling, the gap in r²SCAN+rVV10 of a compound of Pb, Bi or Po can be far wider than the real one, as it is in PbTe and Bi₂Te₃.", "With spin–orbit coupling a gap in r²SCAN+rVV10 is usually too narrow, so it needn't be nearer the real one than the gap without."], "caution": "Some of these results are doubtful; see the notes after them.", "structure": {"cell": {"a": 4.723, "c": 15.323}, "sites": [["Sr", "1a", 0, 0, 0], ["Mg", "1b", 0, 0, 0.5], ["Mg", "2d", "1/3", "2/3", 0.1981], ["Mg", "2d", "1/3", "2/3", 0.6747], ["Bi", "2d", "1/3", "2/3", 0.3935], ["Bi", "2d", "1/3", "2/3", 0.8673]], "relaxed_in": "r²SCAN+rVV10", "starting_structure": "a calculated one, made by putting other elements into a structure from the Materials Project or the Crystallography Open Database and relaxing it with the learned potential PET-OMat"}, "values": {"net_doping_per_cm3": [1e+18, 1e+19, 1e+20, 1e+21], "seebeck_coefficient_microvolt_per_K": {"300 K": [-110, -261, -132, -19], "600 K": [-92, -134, -179, -39], "900 K": [-84, -100, -169, -61]}, "seebeck_coefficient_with_scattering_by_density_of_states_microvolt_per_K": {"300 K": [87, null, -109, -14], "600 K": [21, 0, -125, -26], "900 K": [-8, -18, -99, -37]}, "seebeck_coefficient_by_axis_microvolt_per_K": {"a": {"300 K": [-267, -298, -136, -19], "600 K": [-174, -205, -190, -40], "900 K": [-143, -156, -191, -61]}, "c": {"300 K": [119, -106, -106, -13], "600 K": [94, 67, -106, -35], "900 K": [91, 81, -28, -63]}}, "conductivity_over_relaxation_time_1e18_per_ohm_m_s": {"300 K": [0.54, 1.0, 8.6, 68], "600 K": [2.7, 2.9, 8.6, 67], "900 K": [5.9, 6.1, 10, 66]}, "conductivity_over_relaxation_time_by_axis_1e18_per_ohm_m_s": {"a": {"300 K": [0.48, 1.3, 11, 95], "600 K": [2.8, 3.3, 11, 94], "900 K": [6.6, 7.0, 13, 92]}, "c": {"300 K": [0.66, 0.6, 3.4, 14], "600 K": [2.5, 2.3, 3.1, 14], "900 K": [4.5, 4.3, 4.1, 14]}}, "undoped_seebeck_coefficient_microvolt_per_K": {"300 K": -66, "600 K": -86, "900 K": -82}, "undoped_seebeck_coefficient_with_scattering_by_density_of_states_microvolt_per_K": {"300 K": 89, "600 K": 23, "900 K": -7}, "undoped_seebeck_coefficient_by_axis_microvolt_per_K": {"a": {"300 K": -236, "600 K": -170, "900 K": -141}, "c": {"300 K": 137, "600 K": 97, "900 K": 92}}, "undoped_conductivity_over_relaxation_time_1e18_per_ohm_m_s": {"300 K": 0.53, "600 K": 2.7, "900 K": 5.9}, "undoped_conductivity_over_relaxation_time_by_axis_1e18_per_ohm_m_s": {"a": {"300 K": 0.43, "600 K": 2.8, "900 K": 6.6}, "c": {"300 K": 0.72, "600 K": 2.5, "900 K": 4.5}}, "undoped_carriers_of_each_sign_per_cm3": {"300 K": 2.8e+18, "600 K": 1.8e+19, "900 K": 4.4e+19}, "fermi_level_above_the_conduction_band_bottom_eV": {"300 K": [-0.06, -0.03, 0.05, 0.36], "600 K": [-0.08, -0.07, 0.02, 0.36], "900 K": [-0.09, -0.09, -0.01, 0.35]}, "conductivity_mass_in_electron_masses": {"300 K": [0.31, 0.31, 0.33, 0.42], "600 K": [0.34, 0.34, 0.35, 0.42], "900 K": [0.36, 0.36, 0.36, 0.43]}, "seebeck_mass_in_electron_masses": {"300 K": [1.2, 1.2, 1.1, 0.62], "600 K": [1.0, 1.0, 0.99, 0.66], "900 K": [0.92, 0.92, 0.9, 0.7]}, "highest_power_factor_over_relaxation_time_1e10_W_per_m_K2_s": {"300 K": 15, "600 K": 30, "900 K": 42}, "doping_at_that_power_factor_per_cm3": {"300 K": 7e+19, "600 K": 2e+20, "900 K": 3e+20}, "seebeck_coefficient_at_that_power_factor_microvolt_per_K": {"300 K": -155, "600 K": -147, "900 K": -136}, "gap_of_these_bands_eV": 0.07}, "ground_state": {"method": "r²SCAN+rVV10", "program": "dft", "energy_above_hull_meV_per_atom": 4, "magnetic_order": "none"}, "notes_on_the_results": {"notes": ["The undoped crystal's own electrons and holes change the coefficient by 10 μV/K or more up to 10¹⁹ per cm³ at 300 K, up to 10²⁰ at 600 K and up to 10²⁰ at 900 K, and the second set's often at heavier doping and lower temperature too. Those values hang on the gap, and on giving electrons and holes the same relaxation time. r²SCAN usually makes a gap too narrow. HSE06 gives these bands no gap.", "The bands have a gap of 0.07 eV, against a gap of 0.59 eV without spin–orbit coupling. A narrow gap or an overlap can change much with the method, and these results with it.", "The sums count the calculated bands' states within 1.2 eV of the band edges, with BoltzTraP2's limit on the Fermi function's argument (fd._FD_XMAX) set to 60. For the second set, our script finds the mean squared velocity at each energy in bins of 0.005 meV, on up to eight randomly shifted k-meshes.", "BoltzTraP2 interpolated the bands from 1,724 k-points that symmetry leaves distinct, and misses further points near the edges by about 2 meV. The crystal's lattice planes lie up to 15.3 Å apart, so each k-point near a band edge was put on a line of 16 across the zone, at right angles to those planes. As a check, the sums were repeated with lines of half as many, and with a Fourier series that is smoother from one line to the next, and on a coarser mesh of the interpolated bands, each time with other random shifts. That changes the given tables of Seebeck coefficients and conductivities by 4% or less, with a coefficient's size taken as at least 86 μV/K and at most 500. Any that it changes by over 5%, or doesn't give, is null, as is an axis's coefficient wherever its conductivity is. So is any mass or power factor that rests on one, or itself changes by over 10%, or whose best doping isn't settled.", "The undoped values hang on the gap, and the coefficient above all on the assumption that electrons and holes have the same relaxation time. At 300 and 600 K the two sets disagree even in its sign, so the bands alone don't settle it."]}, "run_times": {"this_property": ["r²SCAN single point, 2 runs (10 atoms): 4 s (36 k-points) and 11 s (144 k-points) on 4 vCPUs (AMD EPYC).", "r²SCAN single point with band energies (10 atoms, 98 k-points, bands at 70 k-points): 11 s on 16 vCPUs (AMD EPYC).", "r²SCAN single point with band energies, 3 runs (10 atoms, 98 k-points): from 8 s (bands at 5 k-points) to 13 s (bands at 21 k-points) on 4 vCPUs (AMD EPYC), summing to 34 s.", "r²SCAN+SOC single point with band energies, 4 runs (10 atoms, 72 k-points): from 8 s (bands at 19 k-points) to 71 s (bands at 130 k-points) on 16 vCPUs, summing to 2.6 min.", "r²SCAN+SOC single point with band energies, 6 runs (10 atoms, 72 k-points): from 57 s (bands at 237 k-points) to 2.4 min (bands at 236 k-points) on 16 vCPUs (Intel Xeon), summing to 8.5 min.", "BoltzTraP2, band interpolation and Boltzmann transport, 4 runs (10 atoms, 9 bands): from 22 s (872 irreducible k-points) to 46 s (1,724 irreducible k-points) on 4 vCPUs (AMD EPYC), summing to 2.6 min.", "Together these used 3.2 vCPU-hours."]}}